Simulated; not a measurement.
{"formula": "Ba3Rh2O9", "space_group": "R-3c", "property": "dielectric response", "method": {"name": "r²SCAN finite displacements for the vibrations and the Born charges, by forces and Berry phases, and HSE06 perturbation theory for the electronic permittivity, at 0 K, in its magnetic order", "program": "dft", "known_error": "In our tests of this method on magnetic insulators in which HSE06 gave a value, most of them with a U, the electronic permittivity was typically 5% from the measured one (12 crystals, whose mean errors reached 10%), and the static one typically 7% (15, many measured at room temperature, whose mean errors reached 21%), but no tested crystal had a moment on a 4d or 5d metal."}, "notes": ["Perturbation theory here doesn't take r²SCAN with spin, so the electronic permittivity is HSE06's, on the same structure.", "The indices and the reflectance, at normal incidence, hold well below the gap and above the vibrations, and the polarisability is by Clausius and Mossotti's relation. A single permittivity is a mean over directions, and the single index and the reflectance follow from the mean electronic permittivity. The principal indices are listed lowest first, and the birefringence is their spread.", "Tensors have x along a and y in the plane of a and b, and a Born tensor is that of the atom at its site's listed position, with a row for each direction of the field. An element's sites are numbered in the structure's order.", "The listed frequencies are harmonic, at Γ and transverse, with each degenerate set given once. Stability away from Γ wasn't calculated.", "The remaining notes are on the crystal's structure and ground state.", "r²SCAN can choose the wrong magnetic order, or give one to a crystal that really has none."], "caution": "Some of these results are doubtful; see the notes after them.", "values": {"static_permittivity": 17.2, "electronic_permittivity": 5.58, "ionic_permittivity": 11.6, "refractive_index": 2.36, "principal_refractive_indices": [2.293, 2.293, 2.496], "birefringence": 0.203, "reflectance_below_the_gap": 0.164, "electronic_polarisability_Å3_per_formula_unit": 28.9, "static_permittivity_tensor": [[16.7, 0, 0], [0, 16.7, 0], [0, 0, 18.2]], "electronic_permittivity_tensor": [[5.26, 0, 0], [0, 5.26, 0], [0, 0, 6.23]], "born_charges_e": [{"site": "Ba", "mean": 3.1, "tensor": [[3.29, 0, 0], [0, 3.36, 0.13], [0, -0.34, 2.64]]}, {"site": "Rh", "mean": 3.74, "tensor": [[3.4, 0.08, 0], [-0.08, 3.4, 0], [0, 0, 4.42]]}, {"site": "O1", "mean": -2.11, "tensor": [[-2.35, 0, 0], [0, -1.15, 0.02], [0, 0.04, -2.81]]}, {"site": "O2", "mean": -1.74, "tensor": [[-1.53, 0.77, 0.29], [0.68, -2.32, -0.44], [0.43, -0.72, -1.39]]}], "infrared_active_frequencies_cm-1": [76, 79, 95, 96, 125, 138, 177, 227, 257, 266, 302, 324, 344, 407, 444, 471, 485, 655, 662, 681], "permittivity_that_each_adds": [0.09, 1.05, 0.16, 1.94, 6.19, 0.0, 0.0, 0.12, 0.0, 0.0, 0.0, 0.05, 0.21, 0.2, 0.0, 0.24, 0.71, 0.07, 0.53, 0.06], "other_optical_frequencies_cm-1": [66, 75, 90, 90, 102, 109, 115, 122, 124, 134, 149, 219, 222, 232, 244, 254, 260, 286, 304, 317, 342, 346, 364, 407, 446, 478, 500, 531, 542, 652, 672, 687, 691, 714], "highest_polar_longitudinal_frequency_cm-1": 727}, "structure": {"cell": {"a": 10.002, "c": 13.884}, "sites": [["Ba", "18e", 0.3337, 0, 0.25], ["Rh", "12c", 0, 0, 0.1494], ["O", "18e", 0.851, 0, 0.25], ["O", "36f", 0.0007, 0.1625, 0.4132]], "relaxed_in": "r²SCAN", "starting_structure": "a calculated one from the Alexandria database"}, "ground_state": {"method": "r²SCAN", "program": "dft", "energy_above_hull_meV_per_atom": 0, "magnetic_order": "antiferromagnetic"}, "notes_on_the_results": {"notes": ["Of the 11.6 that the ions add to the mean permittivity, 6.19 comes from the vibration at 125 cm⁻¹ (kinetic energy 47% Ba, 29% Rh and 24% O), 1.94 from that at 96 cm⁻¹ (72% Ba, 16% Rh and 12% O) and 1.05 from that at 79 cm⁻¹ (73% Ba and 19% Rh). The polar vibrations' mean frequency, weighted by what each adds and taken over inverse squares, is 120 cm⁻¹.", "The lowest optical vibration's kinetic energy is 98% Ba, and the highest one's 94% O.", "Where the gap without exact exchange is narrow or closed, as it is here, HSE06's electronic permittivity can be far off.", "The structure's symmetry forbids piezoelectricity.", "For comparison, the crystal was relaxed again and calculated wholly in PBEsol, with a U of 3.5 eV on Rh. Its volume there is 3.8% smaller. Its gap on the k-mesh is then 0.72 eV. That gives a mean electronic permittivity of 10.25 and a static one of 23.2, with the lowest vibration at 69 cm⁻¹. That relaxation, and any run in PBEsol with phonons or Berry phases, count in this record's times, but not in its values.", "The remaining notes are on the crystal's structure and ground state.", "Without a U, the gap in r²SCAN of a compound with moments on an open d shell can be several times too narrow.", "The ground state leaves out spin–orbit coupling, which is strong on Rh, and can change or remove the moments, and with them the order and any gap."]}, "run_times": {"this_property": ["r²SCAN finite-difference Γ-point phonons with their ground state (28 atoms, 54 k-points, spin-polarised): 17 min on 16 vCPUs (Intel Xeon).", "r²SCAN single point with Berry-phase polarisation, 15 runs (28 atoms, 5×5×5 k-mesh, spin-polarised): 30 s to 3.2 min each on 16 vCPUs (Intel Xeon), summing to 28 min.", "HSE06 single point (28 atoms, 3×3×3 k-mesh, spin-polarised): 2.4 min on 16 vCPUs (Intel Xeon).", "HSE06 DFPT permittivity and Born charges with their ground state (28 atoms, 3×3×3 k-mesh, further k-points of its own for the field's response, spin-polarised): 12 min on 32 vCPUs (Intel Xeon).", "PBEsol+U single point (28 atoms, 3×3×3 k-mesh, spin-polarised): 22 s on 4 vCPUs (AMD EPYC).", "PBEsol+U single point, 2 runs (28 atoms, spin-polarised): 18 s (108 k-points) and 24 s (128 k-points) on 16 vCPUs (AMD EPYC).", "PBEsol+U relaxation (28 atoms, 54 k-points, spin-polarised, 7 steps): 28 s on 16 vCPUs (AMD EPYC).", "PBEsol+U single point with band energies, 2 runs (28 atoms, 108 k-points, spin-polarised): 18 s (bands at 6 k-points) and 35 s (bands at 50 k-points) on 16 vCPUs (AMD EPYC).", "PBEsol+U DFPT Γ-point phonons, permittivity and Born charges with their ground state (28 atoms, 108 k-points, further k-points of its own for the field's response, spin-polarised): 10 min on 16 vCPUs (Intel Xeon).", "Together these used 22 vCPU-hours."]}}